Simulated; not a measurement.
{"material": "amorphous Si₂N₂O", "defect": "Sn in place of Si", "method": "These results are calculated by density functional theory, in the hybrid HSE06 unless a key names another functional. The film is modelled by 6 periodic cells, with no surface, which were chosen from 32 for a low energy, a wide gap and few dangling bonds. First the learned potential PET-MAD-S 1.6 quenched 1 from the melt at about 60 K/ps, with springs to keep hot anions from pairing; learned NEP potentials quenched 5 from the melt at about 4 K/ps and a chosen density, with springs against gas molecules, and the learned PET-MAD-S 1.6 annealed those. r²SCAN then aged each by keeping whichever of over 100 local disturbances lowered it, and r²SCAN+rVV10 relaxed it to zero stress. Plain r²SCAN then relaxed its atoms once more. Each site is a random Si atom of a cell. The film only relaxes about the defect, and isn't melted or annealed with it, so an impurity that was there during growth may be bonded otherwise. Our plane-wave PAW DFT code relaxed each charge at fixed volume and spin, first in r²SCAN (500 eV) from distorted starts and from the neighbouring charges' structures, and then in HSE06 (450 eV) from the best of those, at the k-point (¼, ¼, ¼), with Γ too for the band edges. Spin–orbit coupling and zero-point motion are left out. Charged cells have Kumagai and Oba's correction, and vertical levels that of Gake et al., both in our own code, with the film's dielectric constants from perturbation theory in r²SCAN, at Γ in one to three of its cells.", "known_error": "In our tests, mostly on vacancies, H and main-group guests in oxides and nitrides, a site's thermodynamic level in HSE06 moved by 0.05 eV in VASP at the same structures (root mean square), by 0.2 in a cell four times as large, and by 0.2 with 60% more starts, which moved a mean of six sites by 0.1. Most hardly moved, and a few by 1 eV or more. Those starts moved HSE06's vertical levels by 0.4 eV, and formation energies in both HSE06 and r²SCAN by 0.2, apart from two sites in Si₃N₄. Where we compared them, HSE06's gaps of such cells lay from about 1.5 eV under measured ones (SiO₂ and AlN) to about 1 over (Nb₂O₅), so whether a level near an edge is in a real film's gap isn't settled.", "check_against_measurements": "We found no measured level of an identified defect in an amorphous nitride. In HSE06, eleven vertical levels in amorphous oxides were 0.9 eV from measured absorption, photoemission and detrapping energies (root mean square), which misses our bar of 0.6, though an absorption also has the attraction that these leave out. The error in a change was 1.2 eV, against 2.1 for predicting none. HSE06's thermodynamic levels in two silicate glasses failed against redox potentials in melts: under 80% of pairs were in order, and changes were worse than predicting none. A melt compensates each charge and these cells don't, and the errors follow the defect's charge, by about 1 eV for each unit.", "definitions": "A level is the Fermi level at which two relaxed charges are equal in energy, whatever barrier lies between them. A vertical level keeps the atoms of its first charge, and has no attraction between electron and hole. Each method's edges are its own highest filled and lowest empty levels of the same cell with nothing added. They can be tail states, and they and the film's own traps can lie on the miscoordinated atoms that a fast quench leaves. U is the level at which a charge gains an electron less that at which it loses one. It is given only at sites where every carrier is on or beside the defect, and the spin on the Sn changes in both steps with no bond between anions made or broken, so its mean needn't be the difference of the mean levels. A carrier counts as spread if under about half of it lies in a sphere of 15 atoms' volume. So small a cell can't hold a shallow, hydrogen-like state. A state with no unpaired electron is spin-restricted. Each method has its own state of each charge, which is the lowest that it found, except that one with a spread carrier has to be 0.7 eV lower to count, and one with a carrier trapped elsewhere 0.5 eV. Charges that weren't tried can be lower, as the film itself can trap further carriers. A bond is any contact within 0.45 Å of the covalent radii's sum that no third atom bridges at over 80°. Formation energies have the Fermi level at the method's own valence edge, and exchange atoms with grey Sn and Si. They leave out what the glass itself gained, where undoing the defect shows a gain. If the Sn held all the change, its formal valence would be the charge plus 4. An atom's spin or share is that in its Voronoi cell.", "charges_tried": ["+1", "0", "−1", "−2"], "site": "1 of 6", "place_angstrom": [7.62, 0.06, 3.66], "bonds_of_the_Si_that_was_there_in_r2scan": "O at 1.65, N at 1.74, N at 1.75, N at 1.75 Å", "the_host_cells_atoms_by_number_of_bonds_in_r2scan": {"N": {"3": 44}, "O": {"2": 22}, "Si": {"4": 44}}, "structure_before_relaxing_made_from_the_r2scan_host": {"lattice_angstrom": [[11.022, -0.137, 0.061], [-0.137, 10.921, 0.035], [0.061, 0.035, 10.791]], "positions_angstrom": {"N1": [3.45, 0.89, 3.95], "N2": [7.99, 3.3, 9.17], "N3": [1.53, 9.65, 4.34], "N4": [6.12, 5.06, 7.89], "N5": [3.49, 0.44, 9.02], "N6": [10.26, 2.83, 3.14], "N7": [5.55, 7.4, 6.23], "N8": [6.37, 1.04, 4.39], "N9": [5.03, 4.61, 10.49], "N10": [3.64, 9.05, 10.58], "N11": [4.93, 0.68, 6.58], "N12": [4.88, 2.7, 8.5], "N13": [4.54, 2.79, 2.05], "N14": [6.62, 2.12, 0.44], "N15": [1.38, 8.79, 1.58], "N16": [0.16, 9.2, 6.72], "N17": [6.08, 4.74, 2.17], "N18": [4.64, 6.94, 9.14], "N19": [0.5, 1.02, 10.42], "N20": [4.67, 9.4, 4.94], "N21": [1.73, 7.89, 9.53], "N22": [10.86, 1.03, 7.78], "N23": [0.22, 6.28, 5.93], "N24": [6.95, 2.76, 6.6], "N25": [2.53, 2.38, 7.16], "N26": [7.3, 9.43, 4.46], "N27": [10.36, 9.59, 9.31], "N28": [8.84, 5.11, 7.34], "N29": [10.56, 7.89, 3.03], "N30": [3.05, 0.75, 0.91], "N31": [2.53, 7.8, 6.18], "N32": [8.3, 6.75, 2.13], "N33": [10.37, 7.36, 0.24], "N34": [9.1, 0.98, 10.05], "N35": [9.21, 7.87, 5.26], "N36": [0.75, 1.43, 5.12], "N37": [8.6, 5.72, 10.04], "N38": [2.05, 6.96, 3.7], "N39": [0.64, 3.85, 7.04], "N40": [9.26, 0.19, 4.24], "N41": [9.79, 4.44, 0.94], "N42": [3.1, 6.57, 0.95], "N43": [4.09, 9.12, 7.78], "N44": [10.11, 7.2, 8.21], "O45": [8.88, 10.09, 6.84], "O46": [9.87, 9.85, 1.2], "O47": [10.54, 3.34, 9.5], "O48": [2.37, 10.61, 6.56], "O49": [6.84, 0.93, 8.58], "O50": [6.06, 7.17, 3.55], "O51": [3.49, 4.93, 3.18], "O52": [5.25, 3.57, 4.64], "O53": [3.29, 4.76, 8.22], "O54": [2.64, 5.07, 5.75], "O55": [0.96, 5.16, 2.22], "O56": [7.74, 3.3, 3.99], "O57": [2.48, 2.73, 9.91], "O58": [1.22, 2.88, 1.32], "O59": [0.76, 0.7, 2.84], "O60": [7.61, 0.08, 2.02], "O61": [5.17, 0.2, 2.26], "O62": [9.73, 3.52, 5.61], "O63": [5.55, 10.76, 10.72], "O64": [5.86, 6.99, 0.84], "O65": [9.43, 5.41, 3.97], "O66": [7.38, 7.38, 8.23], "Si67": [5.92, 6.76, 7.84], "Si68": [9.25, 3.81, 4.11], "Si69": [10.39, 4.69, 6.56], "Si70": [5.65, 3.52, 0.91], "Si71": [5.9, 1.73, 7.52], "Si72": [6.59, 2.67, 4.93], "Si73": [6.59, 6.4, 2.18], "Si74": [6.31, 0.56, 1.16], "Si75": [4.82, 4.06, 3.15], "Si76": [1.79, 0.45, 4.12], "Si77": [10.37, 7.54, 6.53], "Si78": [-0.01, 8.1, 9.4], "Si79": [3.89, 10.71, 10.58], "Si80": [3.29, 2.1, 8.67], "Si81": [8.79, 9.6, 5.28], "Si82": [3.92, 1.23, 2.32], "Si83": [9.26, 6.14, 0.75], "Si84": [4.81, 4.37, 8.78], "Si85": [4.87, 0.24, 4.88], "Si86": [9.22, 4.12, 10.12], "Si87": [6.03, 8.3, 4.73], "Si88": [10.08, 10.69, 10.61], "Si89": [1.87, 6.44, 5.35], "Si90": [4.15, 8.36, 6.25], "Si91": [1.65, 9.28, 5.99], "Si92": [9.28, 7.0, 3.66], "Si93": [0.86, 2.12, 6.69], "Si94": [7.5, 4.04, 7.65], "Si95": [10.61, 1.26, 3.86], "Si96": [2.34, 4.12, 7.06], "Si97": [3.67, 10.72, 7.55], "Si98": [4.69, 6.29, 10.82], "Si99": [10.53, 1.73, 9.34], "Si100": [10.69, 8.48, 1.47], "Si101": [2.33, 8.04, 0.41], "Si102": [8.66, 6.42, 8.5], "Si103": [7.6, 1.76, 9.76], "Si104": [0.05, 3.86, 1.82], "Si105": [10.28, 10.24, 7.7], "Si106": [1.23, 8.39, 3.25], "Si107": [1.76, 1.75, 0.3], "Si108": [2.42, 5.86, 2.42], "Si109": [3.47, 8.23, 9.07], "Sn110": [7.62, 0.06, 3.66]}}, "gap_in_hse06_ev": 5.14, "gap_in_r2scan_ev": 4.16, "levels": [{"charges": "+1/0", "above_valence_edge_in_hse06_ev": 0.25, "below_conduction_edge_in_hse06_ev": 4.88, "above_valence_edge_in_r2scan_ev": -0.22, "notes_on_hse06": ["Here a carrier lies mainly on the film's atoms beyond the defect's first neighbours at charge +1, in a trap that the film has anyway or that the defect made."]}, {"charges": "0/−1", "above_valence_edge_in_hse06_ev": 3.49, "below_conduction_edge_in_hse06_ev": 1.65, "above_valence_edge_in_r2scan_ev": 2.66}, {"charges": "−1/−2", "above_valence_edge_in_hse06_ev": 3.3, "below_conduction_edge_in_hse06_ev": 1.84, "above_valence_edge_in_r2scan_ev": 2.7}, {"charges": "0/−2", "above_valence_edge_in_hse06_ev": 3.39, "below_conduction_edge_in_hse06_ev": 1.74, "above_valence_edge_in_r2scan_ev": 2.68}], "vertical_levels": [{"from_charge": "0", "to_charge": "−1", "above_valence_edge_in_hse06_ev": 4.94, "below_conduction_edge_in_hse06_ev": 0.2}, {"from_charge": "−1", "to_charge": "0", "above_valence_edge_in_hse06_ev": 2.04, "below_conduction_edge_in_hse06_ev": 3.1}, {"from_charge": "−1", "to_charge": "−2", "above_valence_edge_in_hse06_ev": 4.99, "below_conduction_edge_in_hse06_ev": 0.15}, {"from_charge": "−2", "to_charge": "−1", "above_valence_edge_in_hse06_ev": 1.66, "below_conduction_edge_in_hse06_ev": 3.48}], "u_by_charge_in_hse06_ev": {"−1": -0.19}, "states_in_hse06": [{"charge": "+1", "unpaired_electrons": 1, "carriers": "some trapped elsewhere in the film", "lowest_of_the_charges_tried_at_fermi_levels": "below 0.25 eV", "formation_energy_in_r2scan_ev": 3.96, "correction_included_in_hse06_ev": 0.43, "bonds_of_the_added_Sn": "O at 1.96, N at 2.00, N at 2.02, N at 2.03 Å", "atoms_with_most_spin": [{"atom": "N21", "spin": 0.48, "from_the_added_atom_angstrom": 7.7, "bonds": "Si at 1.81, Si at 1.85, Si at 1.85 Å"}, {"atom": "N10", "spin": 0.43, "from_the_added_atom_angstrom": 5.9, "bonds": "Si at 1.71, Si at 1.72, Si at 1.74 Å"}], "other_minima": [{"uncorrected_energy_over_this_in_hse06_ev": 0.67, "unpaired_electrons": 1, "carriers": "on or beside the defect"}], "unpaired_electrons_tried_in_either_method": [1], "starts": {"HSE06": 3, "r²SCAN": 13}, "largest_force_ev_per_angstrom": 0.016, "relaxed_positions_of_atoms_that_moved_over_0.15_angstrom": {"N5": [3.32, 0.45, 8.97], "N8": [6.22, 1.14, 4.41], "N10": [3.44, 9.08, 10.5], "N40": [9.44, 0.11, 4.22], "O60": [7.59, -0.18, 1.45], "O63": [5.34, 10.7, 10.53], "Si74": [6.23, 0.47, 0.9], "Si79": [3.71, 10.78, 10.51], "Sn110": [7.59, 0.09, 3.39]}}, {"charge": "0", "unpaired_electrons": 0, "lowest_of_the_charges_tried_at_fermi_levels": "above 0.25 eV and below 3.39 eV", "formation_energy_in_r2scan_ev": 3.74, "bonds_of_the_added_Sn": "O at 1.96, N at 2.00, N at 2.02, N at 2.02 Å", "unpaired_electrons_tried_in_either_method": [0], "starts": {"HSE06": 1, "r²SCAN": 11}, "largest_force_ev_per_angstrom": 0.008, "relaxed_positions_of_atoms_that_moved_over_0.15_angstrom": {"N5": [3.33, 0.44, 9.0], "N8": [6.22, 1.14, 4.43], "N40": [9.44, 0.1, 4.23], "O60": [7.62, -0.13, 1.47], "O63": [5.39, 10.81, 10.51], "Si74": [6.26, 0.52, 0.9], "Sn110": [7.59, 0.09, 3.41]}}, {"charge": "−1", "unpaired_electrons": 1, "carriers": "on or beside the defect", "formation_energy_in_r2scan_ev": 6.4, "correction_included_in_hse06_ev": 0.13, "bonds_of_the_added_Sn": "N at 2.11, N at 2.13, N at 2.14, O at 2.17 Å", "atoms_with_most_spin": [{"atom": "Sn110", "spin": 0.42}, {"atom": "O60", "spin": 0.2, "from_the_added_atom_angstrom": 2.2, "bonds": "Si at 1.58, Sn at 2.17 Å"}, {"atom": "N40", "spin": 0.13, "from_the_added_atom_angstrom": 2.1, "bonds": "Si at 1.72, Si at 1.77, Sn at 2.11 Å"}, {"atom": "N8", "spin": 0.11, "from_the_added_atom_angstrom": 2.1, "bonds": "Si at 1.68, Si at 1.69, Sn at 2.13 Å"}], "unpaired_electrons_tried_in_either_method": [1], "starts": {"HSE06": 2, "r²SCAN": 13}, "largest_force_ev_per_angstrom": 0.014, "relaxed_positions_of_atoms_that_moved_over_0.15_angstrom": {"N5": [3.23, 0.43, 8.98], "N8": [6.25, 1.13, 4.45], "N40": [9.53, 0.08, 4.28], "O60": [7.51, -0.51, 1.17], "O61": [5.25, 0.16, 2.09], "O63": [5.28, 10.87, 10.4], "Si74": [6.25, 0.38, 0.82], "Si79": [3.68, 10.72, 10.52], "Sn110": [7.72, 0.22, 3.2]}}, {"charge": "−2", "unpaired_electrons": 0, "carriers": "on or beside the defect", "lowest_of_the_charges_tried_at_fermi_levels": "above 3.39 eV", "formation_energy_in_r2scan_ev": 9.1, "correction_included_in_hse06_ev": 0.7, "bonds_of_the_added_Sn": "N at 2.17, N at 2.17, N at 2.20 Å", "unpaired_electrons_tried_in_either_method": [0, 2], "starts": {"HSE06": 1, "r²SCAN": 32}, "largest_force_ev_per_angstrom": 0.029, "relaxed_positions_of_atoms_that_moved_over_0.15_angstrom": {"N1": [3.54, 0.77, 3.87], "N5": [3.07, 0.43, 8.93], "N8": [6.25, 1.12, 4.44], "N22": [11.0, 1.05, 7.72], "N34": [9.34, 1.09, 9.91], "N36": [0.92, 1.52, 5.05], "N40": [9.51, 0.14, 4.35], "O48": [2.41, 10.62, 6.39], "O49": [6.96, 0.9, 8.48], "O60": [7.46, -0.12, 0.0], "O61": [5.28, 0.09, 1.97], "O63": [5.02, 11.21, 10.32], "Si74": [6.18, 0.52, 0.66], "Si79": [3.52, 10.77, 10.5], "Si82": [4.04, 1.14, 2.26], "Si99": [10.71, 1.82, 9.26], "Si103": [7.71, 1.51, 9.82], "Sn110": [7.71, 0.18, 3.14]}}]}